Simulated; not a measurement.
{"formula": "Ba5Sn2Te2", "space_group": "Cmce", "property": "spin–orbit splittings at the band edges", "method": {"name": "r²SCAN with spin–orbit coupling", "program": "dft", "known_error": "In our tests on 11 semiconductors with no atom heavier than tellurium, r²SCAN's split-off energies were typically 5% under the measured ones (in Carrier and Wei, arXiv:cond-mat/0403409), while its gaps are usually too narrow, and its spin splittings have had only one test against measurement (Sakano et al., arXiv:1205.3005)."}, "notes": ["The bands, and so the gap, were made self-consistent with spin–orbit coupling, with no atom moved.", "The crystal has an inversion, which with time reversal keeps every level twofold, so no band's spins are split.", "Coordinates of k are in the reciprocal axes of the conventional cell.", "The remaining notes are on the crystal's structure and ground state.", "Without spin–orbit coupling, a narrow gap in r²SCAN+rVV10 of a compound of Sb, Te, Hg or Tl can be too wide as well as too narrow."], "structure": {"cell": {"a": 17.668, "b": 9.13, "c": 9.142}, "sites": [["Ba", "4a", 0, 0, 0], ["Ba", "16g", 0.1373, 0.1723, 0.331], ["Sn", "8f", 0, 0.1161, 0.6157], ["Te", "8d", 0.203, 0, 0]], "relaxed_in": "r²SCAN+rVV10", "starting_structure": "a guess, made by putting other elements into another crystal's structure, and relaxing or resizing it with learned potentials"}, "values": {"r²SCAN_gap_without_the_coupling_eV": 0.61, "r²SCAN_gap_with_the_coupling_eV": 0.6, "valence_top_at": "zone-boundary point k = (0.5, 0.5, 0.5)", "conduction_bottom_at": "near k = (0.02, 0.52, 0.42)", "valence_spin_splitting_meV": 0, "valence_spin_splitting_coefficient_α_eV_Å": 0, "conduction_spin_splitting_meV": 0, "conduction_spin_splitting_coefficient_α_eV_Å": 0}, "ground_state": {"method": "r²SCAN+rVV10", "program": "dft", "energy_above_hull_meV_per_atom": 0, "magnetic_order": "none"}, "notes_on_the_results": {"notes": ["Without the coupling, neither edge is a threefold level that lies clear of the other bands, so no split-off energy is given."]}, "run_times": {"this_property": ["r²SCAN single point (18 atoms, 3×3×3 k-mesh): 18 s on 4 vCPUs (AMD EPYC).", "r²SCAN single point (18 atoms, 72 k-points): 12 s on 16 vCPUs (AMD EPYC).", "r²SCAN single point with band energies, 3 runs (18 atoms, 36 k-points): from 15 s (bands at 30 k-points) to 21 s (bands at 53 k-points) on 16 vCPUs (AMD EPYC), summing to 54 s.", "r²SCAN+SOC single point with band energies (18 atoms, 3×3×3 k-mesh, with a search for the band edges over many further k-points): 40 s on 16 vCPUs (AMD EPYC).", "Together these used 29 vCPU-minutes."]}}